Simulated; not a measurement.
{"formula": "PtAu2Bi6", "space_group": "P-31m", "property": "plasma frequency and Fermi velocity", "method": {"name": "r²SCAN+rVV10", "program": "The DFT code and BoltzTraP2 26.3.1", "known_error": "In our tests on 28 metals, its plasma frequencies missed the measured ones by 13% in the median and were mostly too high, most of all in the magnets Fe and FeSn, at 1.7 and 2.6 times the measured."}, "notes": ["BoltzTraP2 interpolated the bands from 741 irreducible k-points. The sums over the Fermi surface are at 300 K, without spin–orbit coupling. The plasma frequency is Drude's, unscreened. All electrons are taken to have one mean free path λ, which isn't calculated. Correlations that make electrons heavier are left out."], "structure": {"cell": {"a": 7.177, "c": 5.704}, "sites": [["Pt", "1a", 0, 0, 0], ["Au", "2d", "1/3", "2/3", 0.5], ["Bi", "6k", 0.3536, 0, 0.2109]], "relaxed_in": "r²SCAN+rVV10", "starting_structure": "a calculated one from the Alexandria database"}, "values": {"plasma_frequency_eV": 4.47, "rms_fermi_velocity_1e5_m_per_s": 7.05, "resistivity_times_mean_free_path_1e-16_ohm_m2": 18.8, "lowest_plasma_frequency_eV": 4.22, "highest_plasma_frequency_eV": 4.59, "resistivity_times_mean_free_path_along_best_axis_1e-16_ohm_m2": 18.6, "resistivity_times_mean_free_path_along_worst_axis_1e-16_ohm_m2": 19.1}, "ground_state": {"method": "r²SCAN+rVV10", "program": "dft", "energy_above_hull_meV_per_atom": 65, "magnetic_order": "none"}, "notes_on_the_results": {"notes": ["The plasma frequency is 4.59 eV in the ab plane and 4.22 along c, with a root mean square of 4.47. On their own k-mesh, these sums have 0.44 states per eV and atom at the Fermi level.", "The resistivity times λ is 18.6 × 10⁻¹⁶ Ω m² in the ab plane and 19.1 along c, with a harmonic mean of 18.8."]}, "run_times": {"this_property": ["r²SCAN+rVV10 single point with band energies, 7 runs (9 atoms, 252 k-points): from 9 s (bands at 44 k-points) to 28 s (bands at 741 k-points) on 16 vCPUs (AMD EPYC), summing to 2.2 min.", "BoltzTraP2, band interpolation and Boltzmann transport, 4 runs (9 atoms, 7 bands): from 7 s (44 irreducible k-points) to 12 s (741 irreducible k-points) on 4 vCPUs (AMD EPYC), summing to 38 s.", "Together these used 37 vCPU-minutes."]}}